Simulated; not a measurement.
{"formula": "C14H14O4", "space_group": "P-1", "property": "Bader charges", "method": {"name": "r²SCAN+rVV10, with Bader's analysis of the density", "program": "our DFT code", "known_error": "In our tests on over 100 crystals, our DFT code's and VASP's mean charges of an element differed by 0.01 e in the median, and by about 0.3 e at most, in perchlorates, where our DFT code's match a calculation with all the electrons."}, "notes": ["Sites are numbered by element in the order of the structure's list, and are given only where an element's atoms differ by 0.05 e or more.", "A Bader charge is not an oxidation state: in a salt it's usually smaller, and in an alloy it also counts how the atoms share the space.", "Our own script averages the atoms' charges, and gives any maximum of the density on a bond between two like atoms of a non-metal or metalloid to those atoms.", "The remaining notes are on the crystal's structure and ground state.", "In a crystal of molecules, the gap in r²SCAN+rVV10 was typically 35 to 45% narrower than by G₀W₀ in our tests."], "values": {"mean_charges_e": {"C": 0.21, "H": 0.14, "O": -1.2}, "charges_of_unlike_sites_e": {"C1": -0.01, "C2": -0.04, "C3": -0.01, "C4": -0.02, "C5": 0.85, "C6": -0.01, "C7": 0.0, "C8": -0.01, "C9": 0.42, "C10": 0.63, "C11": 0.02, "C12": 0.51, "C13": 0.58, "C14": -0.01, "H1": 0.02, "H2": 0.06, "H3": 0.03, "H4": 0.04, "H5": 0.04, "H6": 0.03, "H7": 0.03, "H8": 0.07, "H9": 0.07, "H10": 0.08, "H11": 0.66, "H12": 0.06, "H13": 0.64, "H14": 0.07, "O1": -1.2, "O2": -1.16, "O3": -1.23, "O4": -1.2}, "mean_basin_volumes_Å3": {"C": 8.9, "H": 5.5, "O": 15.4}}, "structure": {"cell": {"a": 6.669, "b": 7.405, "c": 10.99, "alpha": 83.33, "beta": 84.52, "gamma": 79.17}, "sites": [["C", "2i", 0.1217, 0.2651, 0.2424], ["C", "2i", 0.1626, 0.9059, 0.3941], ["C", "2i", 0.1787, 0.1439, 0.1395], ["C", "2i", 0.187, 0.2317, 0.0228], ["C", "2i", 0.226, 0.8324, 0.2728], ["C", "2i", 0.2271, 0.9448, 0.1565], ["C", "2i", 0.2401, 0.1371, 0.9161], ["C", "2i", 0.2484, 0.235, 0.7989], ["C", "2i", 0.2655, 0.4163, 0.5632], ["C", "2i", 0.2819, 0.8483, 0.05], ["C", "2i", 0.2877, 0.9409, 0.9301], ["C", "2i", 0.3051, 0.1385, 0.6968], ["C", "2i", 0.3425, 0.8463, 0.8224], ["C", "2i", 0.3512, 0.9444, 0.7081], ["H", "2i", -0.0189, 0.2398, 0.2955], ["H", "2i", 0.0075, 0.9848, 0.3944], ["H", "2i", 0.097, 0.4092, 0.2042], ["H", "2i", 0.1051, 0.4588, 0.5958], ["H", "2i", 0.1532, 0.3815, 0.0105], ["H", "2i", 0.1674, 0.7887, 0.4642], ["H", "2i", 0.2422, 0.2468, 0.3057], ["H", "2i", 0.2169, 0.3843, 0.7913], ["H", "2i", 0.2624, 0.9964, 0.4163], ["H", "2i", 0.2864, 0.4551, 0.4649], ["H", "2i", 0.3198, 0.6277, 0.1597], ["H", "2i", 0.3631, 0.4814, 0.6126], ["H", "2i", 0.382, 0.6124, 0.9145], ["H", "2i", 0.3962, 0.872, 0.6267], ["O", "2i", 0.278, 0.6584, 0.2772], ["O", "2i", 0.3218, 0.2195, 0.5802], ["O", "2i", 0.3306, 0.6648, 0.0616], ["O", "2i", 0.387, 0.6608, 0.8275]], "relaxed_in": "r²SCAN+rVV10", "starting_structure": "a measured one from the Crystallography Open Database"}, "ground_state": {"method": "r²SCAN+rVV10", "program": "our DFT code", "energy_above_hull_meV_per_atom": 174, "magnetic_order": "none"}, "notes_on_the_results": {"notes": ["The remaining notes are on the crystal's structure and ground state.", "Its volume ends 7% smaller than in the measured structure from which it began. The calculation leaves out thermal and zero-point expansion."]}, "run_times": {"this_property": ["Our DFT code, r²SCAN+rVV10 single point with Bader charges (64 atoms, 80 k-points): 33 s on 16 vCPUs (Intel Xeon)."]}}